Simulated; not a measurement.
{"series": "Responses to fields and strains: Wurtzites with 4 Mg on cation sites and 4 O on anion sites, in a cell of 48 formula units, stress-free", "what_changes": "the host", "about": "These values are gathered from the members' own records, and the series may have further members that aren't given here. A pair of members is compared in the methods that have both. The methods disagree on it if two put it in opposite orders, each by more than any stated margin, and it's otherwise too close to tell if one is within that margin. Signs are counted likewise. A percentage is null where the mean size is within the margin. Agreement between methods doesn't show that they're right.", "quantities": [{"quantity": "the wurtzite phase's static permittivity along c", "methods_and_checks": [{"for": ["AlN", "Al0.67Sc0.33N"], "about": "DFT, for one domain at 0 K, from structures that the learned potential PET-MAD proposed. Each functional has its own relaxations. Against measurements, the static permittivity of stress-free cells in r²SCAN+rVV10 had errors of −35 to +15% (9 values) in AlN and its alloys."}, {"for": ["GaN"], "about": "DFT, for one domain at 0 K, from structures that the learned potential PET-MAD proposed. Each functional has its own relaxations. Against measurements, the static permittivity of stress-free cells in r²SCAN+rVV10 had errors of +0 to +1% (2 values) in GaN."}], "members": [{"member": "AlN", "r²SCAN+rVV10": 9.24, "r²SCAN": 9.28, "PBEsol": 9.92, "LDA": 9.63, "HSE06": 9.27}, {"member": "GaN", "r²SCAN+rVV10": 10.53, "r²SCAN": 10.64, "PBEsol": 11.23, "LDA": 10.73, "HSE06": 10.32}, {"member": "Al0.67Sc0.33N", "r²SCAN+rVV10": 14.2, "r²SCAN": 14.18, "PBEsol": 15.42, "LDA": 15.24, "HSE06": 14.15}], "agreement": {"margin": 0.05, "all methods": {"on_each_member's_sign": {"agree": 3, "disagree": 0}, "on_each_pair's_order": {"agree": 3, "disagree": 0}}, "r²SCAN against r²SCAN+rVV10": {"on_each_member's_sign": {"agree": 3, "disagree": 0}, "on_each_pair's_order": {"agree": 3, "disagree": 0}, "mean_difference": 0.0433, "mean_absolute_difference_as_percent_of_the_mean_size": 0.5, "mean_absolute_difference_in_changes_between_members_as_percent_of_their_mean_size": 2.6}, "PBEsol against r²SCAN+rVV10": {"on_each_member's_sign": {"agree": 3, "disagree": 0}, "on_each_pair's_order": {"agree": 3, "disagree": 0}, "mean_difference": 0.867, "mean_absolute_difference_as_percent_of_the_mean_size": 7.7, "mean_absolute_difference_in_changes_between_members_as_percent_of_their_mean_size": 10.9}, "LDA against r²SCAN+rVV10": {"on_each_member's_sign": {"agree": 3, "disagree": 0}, "on_each_pair's_order": {"agree": 3, "disagree": 0}, "mean_difference": 0.543, "mean_absolute_difference_as_percent_of_the_mean_size": 4.8, "mean_absolute_difference_in_changes_between_members_as_percent_of_their_mean_size": 16.9}, "HSE06 against r²SCAN+rVV10": {"on_each_member's_sign": {"agree": 3, "disagree": 0}, "on_each_pair's_order": {"agree": 3, "disagree": 0}, "mean_difference": -0.0767, "mean_absolute_difference_as_percent_of_the_mean_size": 0.9, "mean_absolute_difference_in_changes_between_members_as_percent_of_their_mean_size": 4.8}}}, {"quantity": "the wurtzite phase's e33, in C/m²", "methods_and_checks": [{"for": ["AlN", "Al0.67Sc0.33N"], "about": "DFT, for one domain at 0 K, from structures that the learned potential PET-MAD proposed. Each functional has its own relaxations. Against measurements, the constants e of stress-free cells in r²SCAN+rVV10 had errors of −13 to +24% (14 values) in AlN and its alloys."}, {"for": ["GaN"], "about": "DFT, for one domain at 0 K, from structures that the learned potential PET-MAD proposed. Each functional has its own relaxations. This quantity wasn't checked against measurements in GaN."}], "members": [{"member": "AlN", "r²SCAN+rVV10": 1.6, "r²SCAN": 1.55, "PBEsol": 1.67, "LDA": 1.74, "HSE06": 1.61}, {"member": "GaN", "r²SCAN+rVV10": 0.88, "r²SCAN": 0.82, "PBEsol": 0.84, "LDA": 0.91, "HSE06": 0.85}, {"member": "Al0.67Sc0.33N", "r²SCAN+rVV10": 2.92, "r²SCAN": 2.82, "PBEsol": 3.11, "LDA": 3.27, "HSE06": 2.93}], "agreement": {"margin": 0.015, "all methods": {"on_each_member's_sign": {"agree": 3, "disagree": 0}, "on_each_pair's_order": {"agree": 3, "disagree": 0}}, "r²SCAN against r²SCAN+rVV10": {"on_each_member's_sign": {"agree": 3, "disagree": 0}, "on_each_pair's_order": {"agree": 3, "disagree": 0}, "mean_difference": -0.07, "mean_absolute_difference_as_percent_of_the_mean_size": 3.9, "mean_absolute_difference_in_changes_between_members_as_percent_of_their_mean_size": 2.5}, "PBEsol against r²SCAN+rVV10": {"on_each_member's_sign": {"agree": 3, "disagree": 0}, "on_each_pair's_order": {"agree": 3, "disagree": 0}, "mean_difference": 0.0733, "mean_absolute_difference_as_percent_of_the_mean_size": 5.6, "mean_absolute_difference_in_changes_between_members_as_percent_of_their_mean_size": 11.3}, "LDA against r²SCAN+rVV10": {"on_each_member's_sign": {"agree": 3, "disagree": 0}, "on_each_pair's_order": {"agree": 3, "disagree": 0}, "mean_difference": 0.173, "mean_absolute_difference_as_percent_of_the_mean_size": 9.6, "mean_absolute_difference_in_changes_between_members_as_percent_of_their_mean_size": 15.7}, "HSE06 against r²SCAN+rVV10": {"on_each_member's_sign": {"agree": 3, "disagree": 0}, "on_each_pair's_order": {"agree": 3, "disagree": 0}, "mean_difference": -0.00333, "mean_absolute_difference_as_percent_of_the_mean_size": 0.9, "mean_absolute_difference_in_changes_between_members_as_percent_of_their_mean_size": 2.0}}}, {"quantity": "the wurtzite phase's d33 with its plane clamped, in pm/V", "methods_and_checks": [{"for": ["AlN", "Al0.67Sc0.33N"], "about": "DFT, for one domain at 0 K, from structures that the learned potential PET-MAD proposed. Each functional has its own relaxations. Against measurements, the constants d of stress-free cells in r²SCAN+rVV10 had errors of −22 to +28% (9 values) in AlN and its alloys."}, {"for": ["GaN"], "about": "DFT, for one domain at 0 K, from structures that the learned potential PET-MAD proposed. Each functional has its own relaxations. This quantity wasn't checked against measurements in GaN."}], "members": [{"member": "AlN", "r²SCAN+rVV10": 4.6, "r²SCAN": 4.45, "PBEsol": 5.23, "LDA": 5.19, "HSE06": 4.66}, {"member": "GaN", "r²SCAN+rVV10": 2.41, "r²SCAN": 2.25, "PBEsol": 2.43, "LDA": 2.45, "HSE06": 2.32}, {"member": "Al0.67Sc0.33N", "r²SCAN+rVV10": 16.28, "r²SCAN": 15.54, "PBEsol": 19.81, "LDA": 20.48, "HSE06": 16.54}], "agreement": {"margin": 0.05, "all methods": {"on_each_member's_sign": {"agree": 3, "disagree": 0}, "on_each_pair's_order": {"agree": 3, "disagree": 0}}, "r²SCAN against r²SCAN+rVV10": {"on_each_member's_sign": {"agree": 3, "disagree": 0}, "on_each_pair's_order": {"agree": 3, "disagree": 0}, "mean_difference": -0.35, "mean_absolute_difference_as_percent_of_the_mean_size": 4.5, "mean_absolute_difference_in_changes_between_members_as_percent_of_their_mean_size": 4.3}, "PBEsol against r²SCAN+rVV10": {"on_each_member's_sign": {"agree": 3, "disagree": 0}, "on_each_pair's_order": {"agree": 3, "disagree": 0}, "mean_difference": 1.39, "mean_absolute_difference_as_percent_of_the_mean_size": 17.9, "mean_absolute_difference_in_changes_between_members_as_percent_of_their_mean_size": 25.3}, "LDA against r²SCAN+rVV10": {"on_each_member's_sign": {"agree": 3, "disagree": 0}, "on_each_pair's_order": {"agree": 3, "disagree": 0}, "mean_difference": 1.61, "mean_absolute_difference_as_percent_of_the_mean_size": 20.7, "mean_absolute_difference_in_changes_between_members_as_percent_of_their_mean_size": 30.0}, "HSE06 against r²SCAN+rVV10": {"on_each_member's_sign": {"agree": 3, "disagree": 0}, "on_each_pair's_order": {"agree": 3, "disagree": 0}, "mean_difference": 0.0767, "mean_absolute_difference_as_percent_of_the_mean_size": 1.8, "mean_absolute_difference_in_changes_between_members_as_percent_of_their_mean_size": 2.5}}}, {"quantity": "the wurtzite phase's thickness coupling kt², in %", "methods_and_checks": [{"for": ["AlN", "Al0.67Sc0.33N"], "about": "DFT, for one domain at 0 K, from structures that the learned potential PET-MAD proposed. Each functional has its own relaxations. Against measurements, the coupling of stress-free cells in r²SCAN+rVV10 had errors of −4 to +94% (7 values) in AlN and its alloys."}, {"for": ["GaN"], "about": "DFT, for one domain at 0 K, from structures that the learned potential PET-MAD proposed. Each functional has its own relaxations. This quantity wasn't checked against measurements in GaN."}], "members": [{"member": "AlN", "r²SCAN+rVV10": 8.2, "r²SCAN": 7.7, "PBEsol": 9.0, "LDA": 9.6, "HSE06": 8.4}, {"member": "GaN", "r²SCAN+rVV10": 2.2, "r²SCAN": 1.9, "PBEsol": 2.0, "LDA": 2.3, "HSE06": 2.1}, {"member": "Al0.67Sc0.33N", "r²SCAN+rVV10": 27.4, "r²SCAN": 25.9, "PBEsol": 31.1, "LDA": 33.2, "HSE06": 27.9}], "agreement": {"margin": 0.15, "all methods": {"on_each_member's_sign": {"agree": 3, "disagree": 0}, "on_each_pair's_order": {"agree": 3, "disagree": 0}}, "r²SCAN against r²SCAN+rVV10": {"on_each_member's_sign": {"agree": 3, "disagree": 0}, "on_each_pair's_order": {"agree": 3, "disagree": 0}, "mean_difference": -0.767, "mean_absolute_difference_as_percent_of_the_mean_size": 6.1, "mean_absolute_difference_in_changes_between_members_as_percent_of_their_mean_size": 4.8}, "PBEsol against r²SCAN+rVV10": {"on_each_member's_sign": {"agree": 3, "disagree": 0}, "on_each_pair's_order": {"agree": 3, "disagree": 0}, "mean_difference": 1.43, "mean_absolute_difference_as_percent_of_the_mean_size": 12.4, "mean_absolute_difference_in_changes_between_members_as_percent_of_their_mean_size": 15.5}, "LDA against r²SCAN+rVV10": {"on_each_member's_sign": {"agree": 3, "disagree": 0}, "on_each_pair's_order": {"agree": 3, "disagree": 0}, "mean_difference": 2.43, "mean_absolute_difference_as_percent_of_the_mean_size": 19.3, "mean_absolute_difference_in_changes_between_members_as_percent_of_their_mean_size": 22.6}, "HSE06 against r²SCAN+rVV10": {"on_each_member's_sign": {"agree": 3, "disagree": 0}, "on_each_pair's_order": {"agree": 3, "disagree": 0}, "mean_difference": 0.2, "mean_absolute_difference_as_percent_of_the_mean_size": 2.1, "mean_absolute_difference_in_changes_between_members_as_percent_of_their_mean_size": 2.4}}}, {"quantity": "the wurtzite phase's C33, in GPa", "methods_and_checks": [{"for": ["AlN", "Al0.67Sc0.33N"], "about": "DFT, for one domain at 0 K, from structures that the learned potential PET-MAD proposed. Each functional has its own relaxations. Against measurements, the stiffness of stress-free cells in r²SCAN+rVV10 had errors of −16 to +14% (19 values) in AlN and its alloys."}, {"for": ["GaN"], "about": "DFT, for one domain at 0 K, from structures that the learned potential PET-MAD proposed. Each functional has its own relaxations. Against measurements, the stiffness of stress-free cells in r²SCAN+rVV10 had errors of −2 to +5% (5 values) in GaN."}], "members": [{"member": "AlN", "r²SCAN+rVV10": 348.0, "r²SCAN": 347.0, "PBEsol": 319.0, "LDA": 334.0, "HSE06": 345.0}, {"member": "GaN", "r²SCAN+rVV10": 368.0, "r²SCAN": 363.0, "PBEsol": 347.0, "LDA": 371.0, "HSE06": 366.0}, {"member": "Al0.67Sc0.33N", "r²SCAN+rVV10": 179.0, "r²SCAN": 182.0, "PBEsol": 157.0, "LDA": 160.0, "HSE06": 177.0}], "agreement": {"margin": 1.5, "all methods": {"on_each_member's_sign": {"agree": 3, "disagree": 0}, "on_each_pair's_order": {"agree": 3, "disagree": 0}}, "r²SCAN against r²SCAN+rVV10": {"on_each_member's_sign": {"agree": 3, "disagree": 0}, "on_each_pair's_order": {"agree": 3, "disagree": 0}, "mean_difference": -1.0, "mean_absolute_difference_as_percent_of_the_mean_size": 1.0, "mean_absolute_difference_in_changes_between_members_as_percent_of_their_mean_size": 4.2}, "PBEsol against r²SCAN+rVV10": {"on_each_member's_sign": {"agree": 3, "disagree": 0}, "on_each_pair's_order": {"agree": 3, "disagree": 0}, "mean_difference": -24.0, "mean_absolute_difference_as_percent_of_the_mean_size": 8.0, "mean_absolute_difference_in_changes_between_members_as_percent_of_their_mean_size": 4.2}, "LDA against r²SCAN+rVV10": {"on_each_member's_sign": {"agree": 3, "disagree": 0}, "on_each_pair's_order": {"agree": 3, "disagree": 0}, "mean_difference": -10.0, "mean_absolute_difference_as_percent_of_the_mean_size": 4.0, "mean_absolute_difference_in_changes_between_members_as_percent_of_their_mean_size": 11.6}, "HSE06 against r²SCAN+rVV10": {"on_each_member's_sign": {"agree": 3, "disagree": 0}, "on_each_pair's_order": {"agree": 3, "disagree": 0}, "mean_difference": -2.33, "mean_absolute_difference_as_percent_of_the_mean_size": 0.8, "mean_absolute_difference_in_changes_between_members_as_percent_of_their_mean_size": 0.5}}}]}